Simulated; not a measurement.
{"formula": "PbCuF6", "space_group": "P-1", "property": "a calculation that gave no result", "of": {"calculation": "magnetocrystalline anisotropy", "settings": {"functional": "r2SCAN", "self-consistent": false}}, "method": {"name": "magnetocrystalline anisotropy, for the crystal as relaxed in r²SCAN+U (U = 3 eV on Cu)", "program": "dft"}, "notes": ["The remaining notes are on the crystal's structure and ground state.", "In our tests on five chlorides and bromides, the gap in r²SCAN with a U was up to 1.5 eV too narrow. We have tested no fluoride, whose gap may be several eV too narrow.", "r²SCAN+U can choose the wrong magnetic order, or give one to a crystal that really has none.", "Where Cu is beyond divalent, the gap and the moments can be false: r²SCAN with a U gave both to LaCuO₃, whose films are paramagnetic metals (Wang et al., arXiv:2504.07369, 2025)."], "structure": {"cell": {"a": 5.073, "b": 5.091, "c": 5.527, "alpha": 63.49, "beta": 89.64, "gamma": 62.33}, "sites": [["Pb", "1a", 0, 0, 0], ["Cu", "1f", 0.5, 0, 0.5], ["F", "2i", 0.0921, 0.513, 0.2428], ["F", "2i", 0.2624, 0.8503, 0.7387], ["F", "2i", 0.3994, 0.8654, 0.2561]], "relaxed_in": "r²SCAN+U (U = 3 eV on Cu)", "starting_structure": "a calculated one from the Materials Project"}, "ground_state": {"method": "r²SCAN+U", "program": "dft", "energy_above_hull_meV_per_atom": 0, "magnetic_order": "antiferromagnetic"}, "notes_on_the_results": {"notes": ["The anisotropy is not settled, since second variation couldn't be solved, and self-consistent runs alone aren't made for an order of so low a symmetry. The finest k-mesh has 48 points, with a smearing of 0.05 eV."]}, "run_times": {"this_calculation": ["r²SCAN single point with force-theorem magnetic anisotropy, stopped by an error (16 atoms, 48 k-points, spin-polarised): 65 s on 16 vCPUs (Intel Xeon).", "r²SCAN single point (16 atoms, 48 k-points, spin-polarised): 24 s on 16 vCPUs (Intel Xeon).", "pymatgen, Ewald sums of magnetic dipoles: 1 s on 4 vCPUs (Intel Xeon).", "Together these used 24 vCPU-minutes."]}}